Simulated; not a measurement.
{"formula": "PaGeO4Cl", "space_group": "C2/m", "property": "electric field gradients and quadrupole couplings", "method": {"name": "r²SCAN", "program": "dft", "known_error": "In our tests on 74 crystals, 83 quadrupole couplings of various elements lay typically 10% from the measured ones, and within 25% four times in five, though small ones can be far off."}, "notes": ["The gradients are for atoms at rest. Vzz is the tensor's principal value of largest size. A coupling is the size of eQVzz/h, for the isotope's tabulated quadrupole moment Q (Stone, IAEA, INDC(NDS)-0833, 2021). A site's number counts its element's sites in the structure's order. The gradients are calculated with harder PAW data than usual, which can change the gradients at elements other than Pa by about a tenth.", "Spin–orbit coupling is left out, which can move the gradients at and beside Pa. In our tests it moved some heavy elements' by next to nothing, and Bi's in Bi₂Se₃ by over half.", "The remaining notes are on the crystal's structure and ground state.", "Few compounds of Pa have been made, so a missing competing phase is likelier than usual.", "Where empty 5f levels set the gap, that in r²SCAN can be far narrower than a hybrid functional's, and we haven't tested it against measurement.", "With spin–orbit coupling a gap in r²SCAN is usually too narrow, so it needn't be nearer the real one than the gap without."], "caution": "Some of these results are doubtful; see the notes after them.", "values": {"sites": {"Pa": {"Vzz_1e21_V_per_m2": -22.8, "asymmetry": 0.28, "Vzz_axis": "along b (towards a neighbouring O)"}, "Ge": {"Vzz_1e21_V_per_m2": 5.67, "asymmetry": 0.08, "isotope": "73Ge", "quadrupole_coupling_size_MHz": 26.9, "highest_NQR_line_MHz": 4.47}, "O1": {"Vzz_1e21_V_per_m2": 9.35, "asymmetry": 0.21, "isotope": "17O", "quadrupole_coupling_size_MHz": 5.79, "highest_NQR_line_MHz": 1.72}, "O2": {"Vzz_1e21_V_per_m2": 9.8, "asymmetry": 0.11, "isotope": "17O", "quadrupole_coupling_size_MHz": 6.07, "highest_NQR_line_MHz": 1.82}, "O3": {"Vzz_1e21_V_per_m2": 8.02, "asymmetry": 0.48, "isotope": "17O", "quadrupole_coupling_size_MHz": 4.96, "highest_NQR_line_MHz": 1.43}, "Cl": {"Vzz_1e21_V_per_m2": 5.62, "asymmetry": 0.86, "isotope": "35Cl", "quadrupole_coupling_size_MHz": 11.1, "highest_NQR_line_MHz": 6.2}}}, "structure": {"cell": {"a": 10.09, "b": 6.918, "c": 6.774, "beta": 107.01}, "sites": [["Pa", "4i", 0.2416, 0, 0.142], ["Ge", "4i", 0.3627, 0, 0.7276], ["O", "4i", 0.287, 0, 0.4635], ["O", "4i", 0.4584, 0, 0.2117], ["O", "8j", 0.1993, 0.3098, 0.1485], ["Cl", "4i", 0.0152, 0, 0.7715]], "relaxed_in": "r²SCAN", "starting_structure": "a calculated one from the Alexandria database"}, "ground_state": {"method": "r²SCAN", "program": "dft", "energy_above_hull_meV_per_atom": 40, "magnetic_order": "none"}, "notes_on_the_results": {"notes": ["Where the asymmetry is near 1, Vzz's sign and axis say little."]}, "run_times": {"this_property": ["r²SCAN single point with electric field gradients (14 atoms, 180 k-points, 800 eV cutoff): 2.8 min on 4 vCPUs (Intel Xeon)."]}}